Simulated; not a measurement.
{"formula": "Ba2PdAu3Ge4", "space_group": "P-4m2", "property": "plasma frequency and Fermi velocity", "method": {"name": "r²SCAN", "program": "The DFT code and BoltzTraP2 26.3.1", "known_error": "In our tests on 28 metals, its plasma frequencies missed the measured ones by 13% in the median and were mostly too high, most of all in the magnets Fe and FeSn, at 1.7 and 2.6 times the measured."}, "notes": ["BoltzTraP2 interpolated the bands from 1470 irreducible k-points. The sums over the Fermi surface are at 300 K, without spin–orbit coupling. The plasma frequency is Drude's, unscreened. All electrons are taken to have one mean free path λ, which isn't calculated. Correlations that make electrons heavier are left out."], "values": {"plasma_frequency_eV": 4.56, "rms_fermi_velocity_1e5_m_per_s": 6.01, "resistivity_times_mean_free_path_1e-16_ohm_m2": 15.2, "lowest_plasma_frequency_eV": 2.87, "highest_plasma_frequency_eV": 5.21, "resistivity_times_mean_free_path_along_best_axis_1e-16_ohm_m2": 11.6, "resistivity_times_mean_free_path_along_worst_axis_1e-16_ohm_m2": 41.1}, "structure": {"cell": {"a": 4.616, "c": 10.498}, "sites": [["Ba", "2g", 0, 0.5, 0.2497], ["Pd", "1a", 0, 0, 0], ["Au", "1b", 0.5, 0.5, 0], ["Au", "2g", 0, 0.5, 0.6258], ["Ge", "1c", 0.5, 0.5, 0.5], ["Ge", "1d", 0, 0, 0.5], ["Ge", "2g", 0, 0.5, 0.8833]], "relaxed_in": "r²SCAN", "starting_structure": "a calculated one from the Alexandria database"}, "ground_state": {"method": "r²SCAN", "program": "dft", "energy_above_hull_meV_per_atom": 22, "magnetic_order": "none"}, "notes_on_the_results": {"notes": ["The plasma frequency is 5.21 eV in the ab plane and 2.87 along c, with a root mean square of 4.56. On their own k-mesh, these sums have 0.49 states per eV and atom at the Fermi level.", "The resistivity times λ is 11.6 × 10⁻¹⁶ Ω m² in the ab plane and 41.1 along c, with a harmonic mean of 15.2."]}, "run_times": {"this_property": ["r²SCAN single point with band energies (10 atoms, 196 k-points, bands at 40 k-points): 30 s on 4 vCPUs (AMD EPYC).", "r²SCAN single point with band energies, 9 runs (10 atoms, 196 k-points): from 18 s (bands at 105 k-points) to 43 s (bands at 320 k-points) on 16 vCPUs (AMD EPYC), summing to 4.9 min.", "BoltzTraP2, band interpolation and Boltzmann transport, 5 runs (10 atoms, 5 bands): from 5 s (40 irreducible k-points) to 18 s (1,470 irreducible k-points) on 4 vCPUs, summing to 43 s.", "Together these used 84 vCPU-minutes."]}}